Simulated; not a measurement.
{"formula": "C10H7NO2", "space_group": "P-1", "property": "relaxed structure and formation energy", "method": {"name": "r²SCAN+rVV10", "program": "dft", "known_error": "On molecular and organic crystals with hydrogen in our tests, none with a Hubbard U, it put 14 formation energies 0.1 eV per atom below their measured enthalpies, and made volumes 5% too small, on average. Its competing phases and elements may have used any of our builds. Put on one zero, their energies agreed within 0.13 meV per atom in nine of ten, but about one magnetic run in fifty ended in another state."}, "notes": ["The hull is built from a list of measured and predicted phases of these elements, in the same method. Most of those were relaxed by a learned potential and then loosely by DFT, which in a few left the potential's cell as it was.", "The formation energy leaves out zero-point energy, which matters with so much hydrogen.", "The cohesive energy is relative to free atoms, and not to free molecules.", "An organic compound can lie far above the hull and still keep, since its bonds change only over high barriers.", "The groups are judged by their atoms' distances, and leave out bonds to metals.", "A label such as C1 counts that element's sites, in the structure's order.", "The formation energy is relative to graphite, H₂ molecules, O₂ molecules and N₂ molecules.", "Our list of phases has no other structure of this formula, so none was compared."], "caution": "Some of these results are doubtful; see the notes after them.", "values": {"formation_energy_eV_per_atom": -0.127, "energy_above_hull_meV_per_atom": 269, "cohesive_energy_eV_per_atom": 5.32, "band_gap_eV": 1.79, "gap_is_direct": false, "least_direct_gap_eV": 1.97, "density_g_per_cm3": 1.51, "volume_Å3_per_atom": 9.54, "magnetic_order": "none", "covalent_groups_of_non_metals_per_formula_unit": {"C10H7NO2": 1}, "dimensions_of_bonding": 0, "is_polar": false, "nearest_neighbours_Å": {"C–H": 1.08, "C–O": 1.2, "C–N": 1.3, "C–C": 1.35}, "neighbours": {"C1, C5, C7, C8, C9 and C10": "1 H at 1.08 Å and 2 C at 1.35 to 1.44 Å (C–C–C 120 to 130°)", "C2": "3 C (2 at 1.41 and 1 at 1.44 Å)", "C3": "2 O at 1.20 and 1.39 Å and 1 C at 1.47 Å", "C4": "1 C at 1.35 Å, 1 O at 1.37 Å and 1 N at 1.37 Å", "C6": "1 H at 1.08 Å, 1 N at 1.30 Å and 1 C at 1.47 Å (N–C–C 111°)", "H1, H2, H3, H4, H5, H6 and H7": "1 C at 1.08 Å", "O1": "2 C at 1.37 and 1.39 Å (107° apart)", "O2": "1 C at 1.20 Å", "N": "2 C at 1.30 and 1.37 Å (107° apart)"}, "lowest_mixture_of_other_formulas": [{"formula": "C", "share_of_atoms": 0.5}, {"formula": "NH3·H2O", "space_group": "Pbca", "share_of_atoms": 0.35, "formation_energy_eV_per_atom": -0.675}, {"formula": "H2O", "space_group": "R-3", "share_of_atoms": 0.15, "formation_energy_eV_per_atom": -1.067, "structure_is_from": "the Materials Project"}], "energy_above_that_mixture_meV_per_atom": 269}, "measured": ["Measured at 193 K: a = 5.539 Å, b = 7.264 Å, c = 10.429 Å, α = 83.67°, β = 83.79° and γ = 80.62° (Ramtohul et al., Chemical Communications, 2001; COD 7125535). The relaxed volume is 6.9% smaller. In the measured cell, the relaxed fractional coordinates put every atom but H within 0.12 Å of its measured place, and every H within 0.26 Å. A measured place of H is often rough, above all where it was found with X-rays, which hardly see H and put it too near the atom that it is bonded to.", "Measured: volume 10.24 Å³/atom (193 K, diffraction)."], "structure": {"cell": {"a": 5.388, "b": 7.044, "c": 10.239, "alpha": 85.42, "beta": 83.71, "gamma": 81.76}, "sites": [["C", "2i", 0.0163, 0.3319, 0.1427], ["C", "2i", 0.0418, 0.2706, 0.3781], ["C", "2i", 0.0813, 0.8244, 0.1912], ["C", "2i", 0.1342, 0.1642, 0.6119], ["C", "2i", 0.1499, 0.2551, 0.2471], ["C", "2i", 0.1775, 0.0788, 0.8145], ["C", "2i", 0.1928, 0.1833, 0.48], ["C", "2i", 0.2043, 0.632, 0.5994], ["C", "2i", 0.2268, 0.5719, 0.8334], ["C", "2i", 0.3348, 0.553, 0.7044], ["H", "2i", 0.1003, 0.3153, 0.0426], ["H", "2i", 0.2562, 0.0159, 0.9035], ["H", "2i", 0.2916, 0.619, 0.4997], ["H", "2i", 0.3389, 0.179, 0.2297], ["H", "2i", 0.3345, 0.5136, 0.9143], ["H", "2i", 0.3821, 0.1187, 0.4471], ["H", "2i", 0.5232, 0.4762, 0.6873], ["O", "2i", 0.0961, 0.7712, 0.3241], ["O", "2i", 0.2572, 0.791, 0.1091], ["N", "2i", 0.2985, 0.0736, 0.6979]], "relaxed_in": "r²SCAN+rVV10", "before_relaxation": {"source": "a measured one from the Crystallography Open Database", "space_group": "P-1", "cell": {"a": 5.539, "b": 7.264, "c": 10.429, "alpha": 83.67, "beta": 83.79, "gamma": 80.62}, "sites": [["C", "2i", 0.0037, 0.338, 0.1489], ["C", "2i", 0.0364, 0.2714, 0.38], ["C", "2i", 0.0721, 0.8301, 0.1947], ["C", "2i", 0.1358, 0.1616, 0.6108], ["C", "2i", 0.1374, 0.2595, 0.2515], ["C", "2i", 0.1837, 0.0757, 0.8108], ["C", "2i", 0.1891, 0.1835, 0.482], ["C", "2i", 0.204, 0.6325, 0.5985], ["C", "2i", 0.2332, 0.5682, 0.8278], ["C", "2i", 0.3345, 0.5531, 0.7016], ["H", "2i", 0.0744, 0.3275, 0.0624], ["H", "2i", 0.2537, 0.0241, 0.8886], ["H", "2i", 0.2772, 0.6221, 0.5124], ["H", "2i", 0.3002, 0.1966, 0.2344], ["H", "2i", 0.3252, 0.5145, 0.8981], ["H", "2i", 0.3525, 0.1336, 0.4525], ["H", "2i", 0.496, 0.4873, 0.6856], ["O", "2i", 0.0915, 0.777, 0.3253], ["O", "2i", 0.2403, 0.8003, 0.1136], ["N", "2i", 0.3008, 0.0718, 0.6972]]}}, "notes_on_the_results": {"notes": ["DFT reaches this structure both by itself and after a learned potential has taken the relaxation's first steps. No distortion of lower symmetry was looked for, except any that an order of spins or orbitals brings, so the crystal may be unstable against one.", "Its volume ends 7% smaller than in the measured structure from which it began. The calculation leaves out thermal and zero-point expansion.", "The strongest bonds, judged by their lengths, form separate C₁₀H₇O₂N groups, and the shortest contact between those is H–H at 2.17 Å. Between atoms other than H it is C–C at 3.20 Å.", "No moments survive from a start with parallel spins.", "The band gap is indirect, from the zone-boundary point k = (0.5, 0, 0) to the zone-boundary point k = (0, 0.5, 0). The least direct gap lies at a point near k = (−0.1, 0.17, 0.01). Here k is in the reciprocal axes of the conventional cell.", "In our tests on crystals of molecules, so narrow a gap in r²SCAN+rVV10 was typically 25 to 40% narrower than HSE06's, which may itself be too narrow."]}, "run_times": {"relaxation_and_ground_state": ["The learned potential PET-MAD, first guess at the structure, which DFT may not use (40 atoms): 38 s on 4 vCPUs (AMD EPYC).", "r²SCAN+rVV10 single point, 2 runs (40 atoms, 24 k-points, spin-polarised): 6 to 19 s each on 16 vCPUs.", "r²SCAN+rVV10 relaxation, 4 runs (40 atoms): from 6 s (30 k-points, 2 steps) to 34 s (24 k-points, 13 steps) on 16 vCPUs, summing to 68 s.", "r²SCAN+rVV10 single point with band energies, 3 runs (40 atoms, 30 k-points): from 5 s (bands at 30 k-points) to 26 s (bands at 108 k-points) on 16 vCPUs, summing to 38 s.", "Together these used 37 vCPU-minutes."]}}